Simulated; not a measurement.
{"material": "A free film of monoclinic (P2₁/c) HfO2 with (010) faces, 6 layers of cations thick, at its crystal's own lattice, with 2 × (O added as a peroxide) on each face of the cell", "series": ["A free film of monoclinic (P2₁/c) HfO2 with (010) faces, 6 layers of cations thick, at its crystal's own lattice, with both faces ended alike. What changes is the ending.", "A free film of HfO2 with faces that come from the fluorite cube's {100}, 6 layers of cations thick, at its crystal's own lattice, with 2 × (O added as a peroxide) on each face of the cell. What changes is the phase and its face.", "A free film of monoclinic (P2₁/c) HfO2 with (010) faces, 6 layers of cations thick, at its crystal's own lattice, with n × (O added as a peroxide) on each face of the cell. What changes is the number n.", "A free film of a compound in the phase monoclinic (P2₁/c) with (010) faces, 6 layers of cations thick, at its crystal's own lattice, with 2 × (O added as a peroxide) on each face of the cell. What changes is the compound."], "method": "Plane-wave PAW DFT in VASP 6.6.1, with static nuclei and a 600 eV cutoff, on a neutral periodic film of Hf12O28 with 14 Å of vacuum and a dipole correction. It was cut from the crystal's r²SCAN+rVV10 structure (indexed on a cell of 5.087, 5.183 and 5.249 Å at 90.0°, 99.3° and 90.0°), with a face of 5.087 × 5.249 Å at 80.7°. Energies are on a 2×2 k-mesh that is shifted off Γ. Levels are on a 2×2 one with Γ, which can miss a band's edge, and so are HSE06's energies, as differences from r²SCAN+rVV10's. One-shot HSE06 is HSE06's energy and levels on r²SCAN+rVV10's orbitals, without self-consistency. There is no vibrational energy, substrate or electrode. The learned potential PET-MAD, with an electrostatic term of ours, relaxed 399 arrangements of a face on 1 cut of the crystal, with the inside held, and then 23 whole films. With its steps, r²SCAN+rVV10 relaxed 1 structure. No larger cell was searched, and no other phase unless the film fell into it. Every atom was free, with no symmetry. The other functionals' values are single points on that structure and on its crystal's. By our own marks, a film keeps its phase if at most a twentieth of its middle layers' bonds break, as few are new, and as vectors they lie within 0.42 Å of the crystal's on average. A bond that moves by over 1.2 Å counts as broken.", "known_errors": ["We have no measured energy for this sort of ending.", "The crystals' ionisation energies in HSE06, one-shot or self-consistent, against 9 from photoemission on oxides and GaN: 7% off on average (our mark is 10%), and 3 are too large in size; the changes between them are 71% off (mark 50%), and 24 of 27 go the right way. This missed our marks.", "A search with twice the effort, from another seed, found a lower form, by over 0.02 J/m², in 3 of 34 films with an ending or moved ions that keep their phase. The largest gain was 0.09 J/m², or 8% of their mean surface energy.", "The records give the forms so found, but a film with no such start may have missed as much.", "In PBEsol, Quantum ESPRESSO's energies for each area differ from VASP's by 1.1% on average, in 82 of our bare films.", "On average over the 348 of our bare HfO2 films that had both, one-shot HSE06 differs from self-consistent HSE06 by 0.3% in the energy for each area, +0.05 eV (+0.6%) in the ionisation energy and +0.13 eV (+2.5%) in the gap.", "Another code, our DFT code, with its own PAW files, puts the polar, antipolar and tetragonal crystals' r²SCAN+rVV10 energies over the monoclinic's within 2.1 meV per cation of VASP's, and within 3.5%."], "thickness_at_the_crystal's_density_nm": 1.55, "r²SCAN+rVV10_phase": "Of the 42 bonds that its middle has as cut, it has broken 2, and it has made 0 new. As vectors they lie 0.28 Å from the crystal's. The coordination there is 6.7. So it keeps its phase.", "energies": {"about": "The film's energy over that of its crystal and the gases, for the area of its two faces, so it's their mean. The cell takes up 2 O2, as free molecules at 0 K.", "surface_energy_J_per_m2": {"r²SCAN+rVV10": 1.728, "r²SCAN": 1.653, "PBEsol": 1.388, "LDA": 1.24, "one-shot HSE06": 1.744, "HSE06": 1.742, "spread_as_percent_of_the_main_value": 29}, "the_compound's_usual_phase": "monoclinic (P2₁/c)", "the_film's_energy_over_that_phase's_crystal_and_the_gases_meV_per_cation": {"r²SCAN+rVV10": 473.6, "r²SCAN": 453.1, "PBEsol": 380.5, "LDA": 339.8, "one-shot HSE06": 478.0, "HSE06": 477.4}, "coverage": "7.59 × (O added as a peroxide) per nm²", "energy_of_the_change_from_the_bare_film_eV": {"for": "each (O added as a peroxide)", "r²SCAN+rVV10": -0.056, "r²SCAN": 0.074, "PBEsol": -0.074, "LDA": -0.406, "one-shot HSE06": 0.256, "HSE06": 0.256, "methods_agree_on_the_sign": "no"}}, "r²SCAN+rVV10_stress": {"about": "The film's stress beyond its crystal's, as the mean of its two faces. It's positive where a face would shrink, and x is along the cell's first axis.", "surface_stress_N_per_m": {"xx": -0.53, "yy": 4.76, "xy": -1.31}}, "levels_eV": {"the_top's_vacuum_over_the_bottom's": {"r²SCAN+rVV10": 0.01, "r²SCAN": 0.01, "PBEsol": 0.01, "LDA": 0.01, "HSE06": 0.01}, "about_the_edges": "Against the vacuum beside each face. The film's own edges are its last filled and first empty levels, wherever in the film they lie. The crystal's edges are those of the bulk, placed by the mean potential at the middle layers' cations, so they leave out surface states and confinement.", "the_film's_own_edges": {"r²SCAN+rVV10": {"top": {"ionisation_energy": 7.77, "electron_affinity": 3.93}, "bottom": {"ionisation_energy": 7.75, "electron_affinity": 3.92}, "gap": 3.83}, "one-shot HSE06": {"top": {"ionisation_energy": 8.67, "electron_affinity": 3.2}, "bottom": {"ionisation_energy": 8.66, "electron_affinity": 3.18}, "gap": 5.47}, "HSE06": {"top": {"ionisation_energy": 8.68, "electron_affinity": 3.44}, "bottom": {"ionisation_energy": 8.67, "electron_affinity": 3.42}, "gap": 5.25}}, "the_crystal's_edges": {"r²SCAN+rVV10": {"top": {"ionisation_energy": 8.17, "electron_affinity": 3.61}, "bottom": {"ionisation_energy": 8.15, "electron_affinity": 3.6}, "gap": 4.55}, "one-shot HSE06": {"top": {"ionisation_energy": 8.9, "electron_affinity": 3.15}, "bottom": {"ionisation_energy": 8.89, "electron_affinity": 3.14}, "gap": 5.75}, "HSE06": {"top": {"ionisation_energy": 8.96, "electron_affinity": 3.3}, "bottom": {"ionisation_energy": 8.95, "electron_affinity": 3.29}, "gap": 5.66}}, "change_in_the_crystal's_ionisation_energy_from_the_bare_film_as_the_faces'_mean": {"r²SCAN+rVV10": -0.11, "one-shot HSE06": -0.1, "HSE06": -0.07, "methods_agree_on_the_sign": "yes"}}, "r²SCAN+rVV10_structure": {"about": "Coordinations are Hoppe's effective ones, with their weighted bond lengths. An anion's charge is Bader's, with its hydrogens'. A face's anions are those down to 1.2 Å under its outer layer of cations.", "space_group_within_0.05_A": "Pc", "its_cut_leaves_two_like_faces": true, "the_crystal": {"coordination": 6.8, "bond_A": 2.125, "bader_charge_e": 2.65, "anions": ["4 O on 3 cations at 2.08 Å, -1.30 e", "4 O on 4 cations at 2.19 Å, -1.35 e"]}, "layers_of_cations_from_the_top": {"coordination": [8.0, 6.8, 6.7, 6.7, 6.8, 8.0], "bond_A": [2.166, 2.134, 2.119, 2.119, 2.134, 2.166], "bader_charge_e": [2.63, 2.65, 2.65, 2.65, 2.65, 2.63]}, "spacings_between_them_A": [2.347, 2.634, 2.572, 2.634, 2.347], "their_changes_from_the_crystal's_percent": [-9.4, 1.7, -0.7, 1.7, -9.4], "each_face's_anions_and_any_foreign_ones_inside": {"top": ["2 O on 4 cations at 2.19 Å, -1.34 e", "4 O of a peroxide on 2 cations at 2.15 Å, -0.65 e"], "bottom": ["2 O on 4 cations at 2.19 Å, -1.34 e", "4 O of a peroxide on 2 cations at 2.15 Å, -0.65 e"]}, "cell_A": [[5.087, 0.0, 0.0], [0.849, 5.18, 0.0], [0.0, 0.0, 28.8]], "fractional_positions": {"O": "0.0974 0.0897 0.7572; 0.5945 0.5931 0.7571; 0.3979 0.4105 0.7565; 0.9018 0.9057 0.7563; 0.9989 0.4995 0.6877; 0.4983 0.0000 0.6861; 0.5075 0.4980 0.6680; 0.9969 0.0131 0.6669; 0.1072 0.6197 0.6041; 0.5420 0.0302 0.5951; 0.6143 0.5439 0.5805; 0.0593 0.1470 0.5786; 0.9376 0.8574 0.5151; 0.4463 0.0383 0.5020; 0.4462 0.5383 0.4980; 0.9375 0.3574 0.4849; 0.0591 0.6470 0.4214; 0.6141 0.0439 0.4195; 0.5418 0.5302 0.4049; 0.1070 0.1197 0.3959; 0.9965 0.5131 0.3331; 0.5072 0.9981 0.3320; 0.4979 0.5000 0.3139; 0.9986 0.9994 0.3123; 0.9014 0.4055 0.2437; 0.3974 0.9104 0.2435; 0.5941 0.0930 0.2429; 0.0970 0.5895 0.2428", "Hf": "0.7490 0.2495 0.7180; 0.2500 0.7526 0.7172; 0.7508 0.7412 0.6363; 0.2453 0.2601 0.6360; 0.2874 0.8048 0.5522; 0.7294 0.2327 0.5371; 0.7293 0.7327 0.4629; 0.2873 0.3048 0.4478; 0.2450 0.7601 0.3640; 0.7506 0.2412 0.3637; 0.2497 0.2526 0.2828; 0.7487 0.7495 0.2820"}}, "notes_on_the_results": {"doubts": ["A triplet of the film was tried, and didn't converge."]}, "run_times": ["a crystal's r²SCAN+rVV10 relaxation in VASP, with steps from PET-MAD, 3 runs (12 to 24 atoms): 415 to 482 s each on 16 vCPUs (AMD EPYC).", "a search of the faces with the learned potential PET-MAD, 5 runs (36 to 40 atoms): 112 to 227 s each on 16 vCPUs (AMD EPYC, Intel Xeon).", "a film's r²SCAN+rVV10 relaxation in VASP, with steps from PET-MAD, 2 runs (36 to 40 atoms): 463 to 587 s each on 16 vCPUs (AMD EPYC).", "relaxations with the learned potential PET-MAD, 3 runs (36 to 40 atoms): 22 to 38 s each on 8 vCPUs (AMD EPYC, Intel Xeon).", "a film's single points in VASP, in r²SCAN+rVV10, r²SCAN, PBEsol and the LDA, with Bader's charges by critic2, 2 runs (36 to 40 atoms): 456 to 526 s each on 16 vCPUs (Intel Xeon).", "a film's single point in VASP, as a triplet, with no result: 5,351 s on 16 vCPUs (AMD EPYC).", "a film's one-shot HSE06 single point in VASP, after one in r²SCAN+rVV10, 2 runs (36 to 40 atoms): 325 to 431 s each on 16 vCPUs (Intel Xeon).", "a film's HSE06 single point in VASP, after one in r²SCAN+rVV10, 2 runs (36 to 40 atoms): 2,075 to 2,322 s each on 32 vCPUs (AMD EPYC, Intel Xeon).", "a crystal's single points in VASP, in r²SCAN+rVV10, r²SCAN, PBEsol and the LDA, with Bader's charges by critic2 (12 atoms): 205 s on 8 vCPUs (AMD EPYC).", "a crystal's one-shot HSE06 single point in VASP, after one in r²SCAN+rVV10, 2 runs (12 atoms): 109 to 135 s each on 8 vCPUs (AMD EPYC).", "a crystal's HSE06 single point in VASP, after one in r²SCAN+rVV10 (12 atoms): 406 s on 16 vCPUs (Intel Xeon).", "a crystal's single points in VASP, in r²SCAN+rVV10, r²SCAN, PBEsol and the LDA, with Bader's charges by critic2 (12 atoms): 176 s on 16 vCPUs (AMD EPYC).", "a crystal's HSE06 single point in VASP, after one in r²SCAN+rVV10 (12 atoms): 583 s on 32 vCPUs (AMD EPYC).", "a crystal's r²SCAN+rVV10 relaxation in VASP, with steps from PET-MAD, 6 runs (12 atoms): 264 to 519 s each on 8 vCPUs (AMD EPYC).", "a molecule's r²SCAN+rVV10 relaxation in VASP, with steps from PET-MAD, and its single points in the other functionals (2 atoms): 832 s on 16 vCPUs (AMD EPYC)."]}